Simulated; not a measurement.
{"formula": "BaSnS2", "space_group": "P2_1/c", "property": "infrared spectrum", "method": {"name": "r²SCAN+rVV10, from the harmonic vibrations at Γ and the Born charges, with the response to a field in r²SCAN", "program": "dft", "known_error": "In our tests of r²SCAN on 200 measured infrared and Raman lines of 41 crystals, half of the frequencies were within 1.6% and nine in ten within 7%, soft ones worst, but no intensity was compared with a measurement."}, "notes": ["By symmetry, the optical modes are 12Ag + 12Bg, seen in Raman spectra alone; and 11Au + 10Bu, seen in infrared spectra alone.", "Only a few kinds of bond are examined in naming a mode's motion, so it may also stretch others.", "The lines are at their harmonic, transverse frequencies. Stability away from Γ wasn't calculated. Intensities are areas, averaged over directions and for a mole of the formula as it's written. A relative one has the largest as 100, and is null where symmetry forbids the line. Brackets give the direction of the field that is absorbed. Only the main shares of the kinetic energy are given.", "The values leave out spin–orbit coupling.", "The remaining notes are on the crystal's structure and ground state.", "The gap in r²SCAN+rVV10 is typically 20 to 30% too narrow, by our tests."], "caution": "Some of these results are doubtful; see the notes after them.", "structure": {"cell": {"a": 6.102, "b": 12.155, "c": 6.262, "beta": 97.26}, "sites": [["Ba", "4e", 0.063, 0.1188, 0.2594], ["Sn", "4e", 0.4527, 0.6317, 0.6979], ["S", "4e", 0.1311, 0.125, 0.7669], ["S", "4e", 0.4221, 0.6605, 0.1061]], "relaxed_in": "r²SCAN+rVV10", "starting_structure": "a measured one from the Crystallography Open Database"}, "values": {"infrared_active_lines": 21, "strongest_line_cm-1": 191, "its_intensity_km_per_mol": 313, "total_intensity_km_per_mol": 1615, "highest_polar_longitudinal_frequency_cm-1": 309, "lines": [{"frequency_cm-1": 23, "symmetry": "Au (∥ b)", "relative_intensity": 2, "raman_active": false, "kinetic_energy": "Ba 59%, Sn 23%, S 18%"}, {"frequency_cm-1": 30, "symmetry": "Bg", "relative_intensity": null, "raman_active": true, "kinetic_energy": "Ba 55%, Sn 30%, S 16%"}, {"frequency_cm-1": 32, "symmetry": "Ag", "relative_intensity": null, "raman_active": true, "kinetic_energy": "Ba 51%, Sn 34%, S 16%"}, {"frequency_cm-1": 38, "symmetry": "Ag", "relative_intensity": null, "raman_active": true, "kinetic_energy": "Sn 45%, Ba 36%, S 19%"}, {"frequency_cm-1": 51, "symmetry": "Bg", "relative_intensity": null, "raman_active": true, "kinetic_energy": "Sn 54%, Ba 32%"}, {"frequency_cm-1": 57, "symmetry": "Au (∥ b)", "relative_intensity": 0, "raman_active": false, "kinetic_energy": "Ba 70%"}, {"frequency_cm-1": 58, "symmetry": "Ag", "relative_intensity": null, "raman_active": true, "kinetic_energy": "Ba 38%, Sn 38%, S 24%"}, {"frequency_cm-1": 64, "symmetry": "Bu (⊥ b)", "relative_intensity": 3, "raman_active": false, "kinetic_energy": "Sn 45%, Ba 43%"}, {"frequency_cm-1": 70, "symmetry": "Bg", "relative_intensity": null, "raman_active": true, "kinetic_energy": "Ba 58%, Sn 27%"}, {"frequency_cm-1": 71, "symmetry": "Au (∥ b)", "relative_intensity": 2, "raman_active": false, "kinetic_energy": "Ba 61%, Sn 30%"}, {"frequency_cm-1": 77, "symmetry": "Ag", "relative_intensity": null, "raman_active": true, "kinetic_energy": "Ba 56%, Sn 28%, S 15%"}, {"frequency_cm-1": 77, "symmetry": "Bg", "relative_intensity": null, "raman_active": true, "kinetic_energy": "Sn 58%, Ba 25%, S 17%"}, {"frequency_cm-1": 78, "symmetry": "Bu (⊥ b)", "relative_intensity": 4, "raman_active": false, "kinetic_energy": "Sn 67%, S 19%"}, {"frequency_cm-1": 79, "symmetry": "Ag", "relative_intensity": null, "raman_active": true, "kinetic_energy": "Sn 54%, Ba 34%"}, {"frequency_cm-1": 85, "symmetry": "Au (∥ b)", "relative_intensity": 5, "raman_active": false, "kinetic_energy": "Sn 70%, S 18%"}, {"frequency_cm-1": 89, "symmetry": "Bu (⊥ b)", "relative_intensity": 12, "raman_active": false, "kinetic_energy": "Ba 54%, Sn 35%"}, {"frequency_cm-1": 100, "symmetry": "Ag", "relative_intensity": null, "raman_active": true, "kinetic_energy": "Ba 53%, Sn 34%"}, {"frequency_cm-1": 103, "symmetry": "Au (∥ b)", "relative_intensity": 1, "raman_active": false, "kinetic_energy": "Sn 69%, Ba 22%"}, {"frequency_cm-1": 104, "symmetry": "Bg", "relative_intensity": null, "raman_active": true, "kinetic_energy": "Ba 77%, Sn 19%"}, {"frequency_cm-1": 110, "symmetry": "Bg", "relative_intensity": null, "raman_active": true, "kinetic_energy": "Sn 61%, Ba 30%"}, {"frequency_cm-1": 111, "symmetry": "Bu (⊥ b)", "relative_intensity": 6, "raman_active": false, "kinetic_energy": "Ba 84%"}, {"frequency_cm-1": 174, "symmetry": "Au (∥ b)", "relative_intensity": 8, "raman_active": false, "kinetic_energy": "S 84%"}, {"frequency_cm-1": 175, "symmetry": "Ag", "relative_intensity": null, "raman_active": true, "kinetic_energy": "S 82%"}, {"frequency_cm-1": 179, "symmetry": "Bg", "relative_intensity": null, "raman_active": true, "kinetic_energy": "S 85%"}, {"frequency_cm-1": 180, "symmetry": "Bu (⊥ b)", "relative_intensity": 18, "raman_active": false, "kinetic_energy": "S 85%"}, {"frequency_cm-1": 191, "symmetry": "Bu (⊥ b)", "relative_intensity": 100, "raman_active": false, "kinetic_energy": "S 83%"}, {"frequency_cm-1": 192, "symmetry": "Ag", "relative_intensity": null, "raman_active": true, "kinetic_energy": "S 83%"}, {"frequency_cm-1": 194, "symmetry": "Au (∥ b)", "relative_intensity": 34, "raman_active": false, "kinetic_energy": "S 85%"}, {"frequency_cm-1": 198, "symmetry": "Bg", "relative_intensity": null, "raman_active": true, "kinetic_energy": "S 88%"}, {"frequency_cm-1": 200, "symmetry": "Ag", "relative_intensity": null, "raman_active": true, "kinetic_energy": "S 75%, Sn 21%"}, {"frequency_cm-1": 203, "symmetry": "Au (∥ b)", "relative_intensity": 33, "raman_active": false, "kinetic_energy": "S 85%"}, {"frequency_cm-1": 208, "symmetry": "Bu (⊥ b)", "relative_intensity": 91, "raman_active": false, "kinetic_energy": "S 84%", "motion": "stretches Sn–S"}, {"frequency_cm-1": 209, "symmetry": "Bg", "relative_intensity": null, "raman_active": true, "kinetic_energy": "S 94%"}, {"frequency_cm-1": 213, "symmetry": "Ag", "relative_intensity": null, "raman_active": true, "kinetic_energy": "S 86%"}, {"frequency_cm-1": 218, "symmetry": "Bu (⊥ b)", "relative_intensity": 29, "raman_active": false, "kinetic_energy": "S 88%"}, {"frequency_cm-1": 227, "symmetry": "Ag", "relative_intensity": null, "raman_active": true, "kinetic_energy": "S 90%", "motion": "stretches Sn–S"}, {"frequency_cm-1": 232, "symmetry": "Bu (⊥ b)", "relative_intensity": 40, "raman_active": false, "kinetic_energy": "S 85%", "motion": "stretches Sn–S"}, {"frequency_cm-1": 233, "symmetry": "Au (∥ b)", "relative_intensity": 52, "raman_active": false, "kinetic_energy": "S 84%, Sn 16%", "motion": "stretches Sn–S"}, {"frequency_cm-1": 236, "symmetry": "Au (∥ b)", "relative_intensity": 1, "raman_active": false, "kinetic_energy": "S 91%", "motion": "stretches Sn–S"}, {"frequency_cm-1": 237, "symmetry": "Bg", "relative_intensity": null, "raman_active": true, "kinetic_energy": "S 91%", "motion": "stretches Sn–S"}, {"frequency_cm-1": 258, "symmetry": "Bg", "relative_intensity": null, "raman_active": true, "kinetic_energy": "S 85%, Sn 15%", "motion": "stretches Sn–S"}, {"frequency_cm-1": 266, "symmetry": "Bu (⊥ b)", "relative_intensity": 66, "raman_active": false, "kinetic_energy": "S 87%", "motion": "stretches Sn–S"}, {"frequency_cm-1": 267, "symmetry": "Ag", "relative_intensity": null, "raman_active": true, "kinetic_energy": "S 85%, Sn 15%", "motion": "stretches Sn–S"}, {"frequency_cm-1": 272, "symmetry": "Au (∥ b)", "relative_intensity": 9, "raman_active": false, "kinetic_energy": "S 83%, Sn 16%", "motion": "stretches Sn–S"}, {"frequency_cm-1": 291, "symmetry": "Bg", "relative_intensity": null, "raman_active": true, "kinetic_energy": "S 83%, Sn 16%", "motion": "stretches Sn–S"}]}, "ground_state": {"method": "r²SCAN+rVV10", "program": "dft", "energy_above_hull_meV_per_atom": 0, "magnetic_order": "none"}, "notes_on_the_results": {"notes": ["The second strongest line, at 208 cm⁻¹, is 91% as strong as the strongest, so a small error could make them change places.", "The Born charges, as means over directions and each element's atoms, are 2.80 for Ba, 2.34 for Sn and −2.57 for S. A line's dipole needn't follow from the mean Born charges, since their principal values run from 1.58 to 2.84 for Sn and from −3.74 to −1.85 for S."]}, "run_times": {"this_property": ["r²SCAN+rVV10 finite-difference Γ-point phonons with their ground state (16 atoms, 40 k-points): 2.3 min on 16 vCPUs (AMD EPYC).", "r²SCAN DFPT permittivity and Born charges with their ground state (16 atoms, 40 k-points, further k-points of its own for the field's response): 41 s on 16 vCPUs (AMD EPYC).", "Together these used 47 vCPU-minutes."]}}